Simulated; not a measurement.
{"film": "amorphous In–Ga–Zn oxide (In:Ga:Zn = 1:3:2)", "defect": "an oxygen vacancy", "method": "Plane-wave PAW DFT in VASP 6.6.1, with the potentials In_d, Ga_d_GW, Zn, O and H, at 450 eV, in a periodic amorphous cell of about 72 metal atoms, made self-consistent at the one k-point (¼, ¼, ¼). Each run begins with a rough one in PBEsol, which in a charged cell gives a BRMIX warning, as it starts from neutral atoms. Every run is a single point at a structure that r²SCAN relaxed in our DFT code, in a cell that a learned potential had quenched. A defect's structure is a minimum from a search about one site. It needn't be the lowest there, nor its charge the stable one. The cell has one defect for about 100 O, and a uniform background cancels any charge. Its O are matched to the perfect film's by the least movement, which also names any vacant site, and a distance from the defect is from the nearest of that site and its H. r²SCAN and LAK are meta-GGAs, and HSE06 is a screened hybrid. A quadrupole coupling, as NMR sees it, is C_Q = eQV_zz/h, where V_zz is the largest principal value in size of the electric field gradient at the nucleus, with the atoms at rest and no spin. η is that tensor's asymmetry, from 0 to 1, and near 1 the sign of C_Q means little. Q is 2.85783 for ²H, −25.58 for ¹⁷O, 772 for ¹¹⁵In, 107 for ⁷¹Ga and 122 for ⁶⁷Zn, in mb (Pyykkö, Mol. Phys. 116, 1328, 2018), the last good to 8%. The cores are frozen, so their polarisation is left out. The atoms described are any H, any hydroxyl's O, the nearest metal to any H on metal and, where electrons are trapped, the nearby metal or pair of metals whose spheres gain most s electrons in r²SCAN. Beside an H, those must also match the metals that hold the electrons in our DFT code. If that leaves no O or no metal, the most changed one is added, which is that within 4 Å whose 1s level the defect moves most, up or down. In, Ga and Zn count as bonded to O within 2.65, 2.35 and 2.5 Å, and to H within 2.45, 2.2 and 2.25, and H to O within 1.3.", "film's_making": "The film is modelled by 8 cubic, periodic and stoichiometric cells of 168 atoms, with no surface and no hydrogen of their own. A learned potential cooled each from a melt, at 10 K/ps from 1,900 to 700 K, at no pressure. r²SCAN relaxed the cells to zero pressure, though a cube keeps a shear stress of about 1 GPa, and aged them: it put a vacancy (neutral, and +2) or a proton at each O, or a hydride beside each metal atom, relaxed, undid that and relaxed again, and kept any form that was over 0.04 eV lower with no O–O or metal–metal bond. A wider search can still find lower ones. A sputtered or ALD film isn't made so, and its structure may differ.", "known_errors": "Against PySCF's r²SCAN with all electrons in 11 small molecules, the gradients at In, Ga and Zn were on average 10 to 12% too small with the usual potentials, and 2 to 4% with semicore ones, which free the next s and p shells. With either they were about 4% too small at O, and 3% too large at H. In four cells of amorphous InGaZnO₄, semicore potentials raised In's by 10%, Ga's by 9% and Zn's by 4%. No value here is corrected for that. In five defects' cells with the usual potentials, a cutoff of 600 eV or four k-points moved an element's in r²SCAN by under 1% on average. No larger cell was tried, and no second code has repeated a film.", "lab_check": "Against seven measured couplings of Zn, Ga and O in crystalline oxides and hydroxides, r²SCAN's median miss was 20%, which misses our bar of 15%, LAK's 20% and HSE06's 18%. r²SCAN's were 20 to 26% too small at three Ga, 43% at the one Zn, and up to 17% too large at three O. With semicore potentials, which we tried afterwards, its median miss was 18%. We found none at In or H, or in a film.", "series": "Quadrupole couplings: oxygen vacancies in amorphous In–Ga–Zn oxide (In:Ga:Zn = 1:3:2)", "cell": {"name": "cell 5, site 123", "atoms_with_no_defect": "In12 Ga36 Zn24 O96", "side_Å": 12.89, "film's_density_g/cm³": 5.48}, "charge": "+2", "metals_about_the_vacant_site_in_the_perfect_film": "InGa2", "atoms_within_4_Å_of_the_defect_or_described_below,_by_their_numbers_in_this_cell,_xyz_in_Å": "the vacant site: 0.00 0.00 0.00; Ga 15: 0.08 -2.18 -0.60; In 3: -1.58 -0.09 1.62; O 74: -0.96 -2.09 1.01; O 127: -1.81 1.72 0.61; O 126: 1.63 -2.14 0.60; O 113: 1.16 -1.54 -1.97; Ga 17: 2.68 -0.61 0.56; O 142: 2.15 0.65 1.80; O 125: -1.50 -2.08 -1.58; O 165: -2.00 0.91 -2.12; Ga 18: -2.73 -0.67 -1.51; Ga 34: -1.59 2.54 -1.11; O 118: 0.17 2.81 -1.55; O 144: -0.23 0.25 3.22; O 128: 3.26 0.26 -0.95; Zn 65: 2.07 0.01 -2.72; O 82: -3.61 -0.44 0.08; Ga 35: 1.57 -0.07 3.48", "nuclei": [{"nucleus": "¹⁷O of atom 74", "is": "the most changed O within 4 Å", "neighbours_(and_how_many_O_each_metal_has)": "Ga at 1.92 Å (4 O), Ga at 1.97 Å (4 O), In at 2.18 Å (5 O)", "from_the_defect_Å": 2.51, "in_the_perfect_film": "Ga at 1.88 Å (4 O), Ga at 1.96 Å (5 O), In at 2.20 Å (5 O), Zn at 2.37 Å (5 O)", "moved_from_there_Å": 0.18, "in_the_perfect_film_in_r²SCAN": {"C_Q_MHz": 3.83, "η": 0.47}, "C_Q_MHz": {"r²SCAN": 6.17, "LAK": 5.93, "HSE06": 6.34}, "η": {"r²SCAN": 0.56, "LAK": 0.58, "HSE06": 0.55}}, {"nucleus": "⁷¹Ga of atom 15", "is": "the most changed metal within 4 Å", "neighbours": "O at 1.86, 1.87, 1.92 and 1.96 Å; nearest metal Ga at 2.87 Å", "from_the_defect_Å": 2.26, "in_the_perfect_film": "O at 1.89, 1.89, 1.89, 1.96 and 2.03 Å; nearest metal Ga at 3.04 Å", "moved_from_there_Å": 0.39, "in_the_perfect_film_in_r²SCAN": {"C_Q_MHz": 19.6, "η": 0.33}, "C_Q_MHz": {"r²SCAN": 56.8, "LAK": 56.9, "HSE06": 58.3}, "η": {"r²SCAN": 0.08, "LAK": 0.08, "HSE06": 0.08}}], "other_atoms_within_4_Å": {"columns": "the atom (and its neighbours), its distance from the defect in Å, C_Q in MHz in the perfect film in r²SCAN, the same here in r²SCAN, LAK and HSE06, and η here in r²SCAN", "rows": ["In 3 (5 O) 2.27 -124 -161 -159 -170 0.27", "O 127 (In2Ga) 2.57 5.79 6.60 6.17 6.82 0.85", "O 126 (Ga2Zn2) 2.75 -2.42 -2.46 -2.35 -2.60 0.57", "O 113 (Ga2Zn) 2.76 4.81 6.00 5.70 6.15 0.22", "Ga 17 (4 O) 2.80 11.9 -8.6 -8.9 -9.3 0.72", "O 142 (Ga3) 2.88 5.54 4.98 4.60 5.15 0.31", "O 125 (Ga3) 3.01 5.03 5.60 5.23 5.80 0.30", "O 165 (Ga2Zn) 3.05 3.98 4.39 -4.14 4.54 0.97", "Ga 18 (4 O) 3.19 16.3 17.3 17.3 17.9 0.18", "Ga 34 (5 O, was 4 O) 3.20 -13.5 -8.8 -8.9 -9.0 0.44", "O 118 (Ga2Zn) 3.22 5.46 3.96 3.64 4.13 0.93", "O 144 (InGaZn) 3.24 5.56 6.19 5.68 6.39 0.62", "O 128 (InGaZn2) 3.40 -2.89 -2.96 -2.81 -3.08 0.61", "Zn 65 (5 O, was 4 O) 3.42 22.0 17.7 18.0 17.9 0.56", "O 82 (InGa2Zn, was Ga2Zn) 3.64 4.02 3.78 3.63 3.93 0.36", "Ga 35 (4 O) 3.81 16.5 18.0 18.3 18.8 0.97"]}, "run_times": ["r²SCAN ground state, with core levels and field gradients, in VASP, 2 runs (167 to 168 atoms): 504 to 999 s each on 16 vCPUs (AMD EPYC, Intel Xeon).", "LAK ground state, with core levels and field gradients, in VASP (167 atoms): 848 s on 16 vCPUs (AMD EPYC).", "HSE06 ground state, with core levels and field gradients, in VASP (167 atoms): 2,100 s on 16 vCPUs (Intel Xeon)."]}